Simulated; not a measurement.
{"film": "amorphous InGaZnO₄ of low density (5.53 g/cm³)", "defect": "one added H", "series": "Added H atoms in amorphous InGaZnO₄ of low density (5.53 g/cm³), from site to site", "method": "Plane-wave PAW DFT in our DFT code, at the one k-point (¼, ¼, ¼) and at the film's own fixed lattice. r²SCAN found the structures, with the middle of a smooth cutoff at 330 eV in the searches and then at 540 eV. HSE06, DD-PBE0 and HISS are single points at those structures, at 510 eV. DD-PBE0 has 1/ε∞ = 0.292 of exact exchange, by the film's calculated ε∞, and HISS is a double range-separated hybrid. An even number of electrons was relaxed without spin, and then tested for a lower magnetic state in r²SCAN, but in the hybrids only at saddles with a narrow gap. \"HSE06, relaxed\" is no single point, but has each structure converged again in HSE06. At each charge DFT relaxed starting structures about the site, and for a full shell that stayed there a learned potential proposed more. The lowest form at the site was taken, which needn't be the lowest in the cell. Where hops were searched, it then settled, step by step, into any lower minimum that it reaches with its electrons kept, either over less than 0.2 eV or, if that minimum is no hop away, by a way no higher than its lowest hop. Values are for the settled form unless they say otherwise. H was searched throughout one sphere, of radius 3.5 Å about an O, so its forms lie at different places. At +1 it's a hydroxyl. At −1 it was searched as H⁻ on metal, and separately as a hydroxyl beside two electrons that metals trap within 4.2 Å of the H, and a level takes the lower of those in each method unless it says otherwise. That second search mostly began by drawing two metals together as the O between them made way. It had no learned potential, hops or settling, so how fast its form arises is unknown, and charge 0 wasn't started from it. A formation energy has the Fermi level at the conduction edge, counts O from ½O₂ and H from ½H₂ at rest, and has Kumagai and Oba's correction for a charge's images. A level (q/q′) is the Fermi level at which those charges tie. Levels are counted from the same method's conduction edge in the perfect cell, with its atoms at rest, so a negative one is in the gap and a positive one in the band. That edge is at Γ, from a 2×2×2 mesh. Electrons that spread over more than a quarter of the atoms are the band's, and give no value. Atoms' shares and charges, lengths and harmonic wavenumbers are r²SCAN's. A free energy adds the ideal gas and three modes for each atom that comes or goes, and no other change in the film's vibrations or edges. To see whether the glass itself had relaxed, each full shell's form was undone, with any missing O put back in the best of up to 25 holes. A form one hop away wasn't, and may include such a gain. It's the end of one of the lowest few hops, and others may end lower. In, Ga and Zn count as bonded to O within 2.65, 2.35 and 2.5 Å, and to H within 2.45, 2.2 and 2.25. A bond to O is broken or made if it passes that by 0.15 Å on both sides. Coordinates are in Å from the O, the vacant site, the H or the middle of two H.", "film's_making": "The film is modelled by 8 cubic, periodic and stoichiometric cells of 168 atoms, with no surface and no hydrogen of their own. A learned potential cooled each from a melt, at 10 K/ps from 1,900 to 700 K, in a swollen box that it then released, which left it less dense, with wider voids. r²SCAN relaxed the cells to zero pressure, though a cube keeps a shear stress of about 1 GPa, and aged them: it put a vacancy (neutral, and +2) or a proton at each O, or a hydride beside each metal atom, relaxed, undid that and relaxed again, and kept any form that was over 0.04 eV lower with no O–O or metal–metal bond. A wider search can still find lower ones. A sputtered or ALD film isn't made so, and its structure may differ.", "known_errors": "At 34 sites r²SCAN's search was repeated with twice the effort and another seed. Of their 60 forms, 49 kept their energy within 0.05 eV. Seven came out lower, by up to 0.4 eV (about 30% of r²SCAN's gap), and four higher, by up to 0.75. Forms in five compositions were relaxed again in cells eight times as large, in r²SCAN at the lower cutoff and with no new search. Some bare vacancies then gave their electrons to the band, and fell by 0.4 to 1.5 eV (30% of r²SCAN's gap or more), so the small cell can hold forms that a film wouldn't. They were all three neutral ones whose filled level lay within 0.3 eV of the conduction edge, three of 13 from there to 0.7, and seven of nine at +1 within 0.6, but none of 13 deeper forms. With electrons kept at the defect, 39 levels moved by 0.05 eV (root mean square; 4% of that gap), and 81 formation energies by 0.06, but 20 others, in which more than five atoms move over 0.5 Å, by 0.18 (15%). At the same structures, 16 r²SCAN levels differed in VASP by 0.04 eV, and 40 formation energies by 0.07 (root mean squares; 3 and 5% of the gap). From each method's conduction edge, 29 levels lay on average 0.57 eV higher in r²SCAN than in the RPA with G₀W₀'s edge, and 0.40 higher in HSE06 (19 and 14% of G₀W₀'s gap). DD-PBE0's and HISS's differed from the RPA's by 2 and 5% of it (root mean squares), though their gaps are 17% wider. Those tests were made before the hydroxyl was searched at −1. With about twice the starts its energy stayed within 0.05 eV at 17 of 24 sites, fell at six, by up to 0.3 eV (about 25% of r²SCAN's gap), and rose at one, by 0.4. A site then also starts from the whole cell's other minima, which lowered about one in eight, by a median of 0.3 eV and up to 1.2. Others may be missed by as much. In cells eight times as large, 20 forms with two electrons trapped beside one H were relaxed again too. Five of the nine whose filled level lay over r²SCAN's conduction edge or within 0.3 eV of it gave them to the band, but none of 11 deeper ones. With their electrons kept, their levels moved by 0.05 eV (root mean square; 3% of r²SCAN's gap). With the hydroxyl, 13 r²SCAN levels differed in VASP by 0.02 eV (2% of the gap), and 11 lay on average 0.57 eV over the RPA's, HSE06's 0.36 over, DD-PBE0's 0.04 under and HISS's 0.06 over (19, 12, 1 and 2% of G₀W₀'s gap). The correction for images puts its whole charge at the H, which by a model of two point charges lowers its level by about 0.02 eV.", "lab_check": "We found no measured thermodynamic level or formation energy of this defect in an amorphous film, so those and their trends with composition are unchecked. r²SCAN and HSE06 make H a shallow donor in crystalline ZnO, In₂O₃ and β-Ga₂O₃, as H or muonium is observed to be, while DD-PBE0 and HISS put its (+1/−1) level 0.3 eV under β-Ga₂O₃'s conduction edge. In dense amorphous InGaZnO₄ each method makes the lowest H⁺ stabler than the lowest H⁻ up to the conduction edge, in all eight cells, and in HSE06 no neutral atom was stable at any of 58 sites, as measured carriers and muons imply. A hydroxyl beside two trapped electrons, which was searched after that check, is stabler than the cell's lowest H⁺ at the edge in one of them in DD-PBE0 and HISS, and in none in r²SCAN or HSE06. With no bar set, H⁻'s filled level there (at the 50 or so sites where it stood out from the valence band) was on average 27% shallower in HSE06 than a measured state that grows with H but may be OH's, and 3 to 6% deeper in HISS and DD-PBE0. Five of hydrogen's harmonic wavenumbers in crystalline ZnO and In₂O₃ were 5.3% from measured ones in r²SCAN (root mean square, with the stretches' anharmonicity taken out), which just misses our bar of 5%. HSE06's gap of amorphous InGaZnO₄ is 21% under measured ones, and DD-PBE0's and HISS's are 8 to 9% over.", "cell": {"atoms": "In24 Ga24 Zn24 O96", "side_Å": 13.27, "film's_density_g/cm³": 5.53}, "site": "cell 6, site 164, an O that was chosen at random, apart from its cell's others", "cell's_gap_eV": {"r²SCAN": 1.4, "HSE06": 2.57, "DD-PBE0": 3.68, "HISS": 3.44, "HSE06, relaxed": 2.65}, "calculated_static_permittivity_in_the_correction": 11.0, "charges": [{"charge": "+1", "starting_structures": "53, of which 12 went to another place or bonding", "hydrogen_is": "a hydroxyl", "hydrogen": [{"nearest_O_Å": 1.02, "next_O_Å": 1.55, "between_those_O_Å": 2.54, "nearest_O's_metals": "Zn at 1.98 Å (4 O), In at 2.15 Å (5 O), In at 2.49 Å (6 O)", "Bader_charge_e": 0.62}], "from_the_chosen_site_Å": 3.51, "film's_change": {"furthest_move": "O by 0.52 Å", "move_over_0.5_Å": "1 O"}, "atoms_within_3.5_Å_xyz": "H 0.00 0.00 0.00; O 0.76 0.39 0.55; O -0.88 -0.52 -1.16; Zn 0.60 2.19 -0.26; Ga 0.55 -1.29 -2.08; In 0.49 -0.32 2.56; Zn -2.30 -1.58 -0.35; In 2.48 -1.40 0.37; O 0.97 -2.15 1.76; Zn -1.56 0.91 -2.36; O -0.48 2.46 -1.90; O -1.50 0.05 2.80; O 1.61 -2.49 -1.17; O 1.62 -0.07 -2.90; O -2.02 -2.49 1.37", "H's_wavenumbers_cm⁻¹": [2668, 1221, 1112], "formation_energy_eV": {"r²SCAN": -0.72, "HSE06": -0.53, "DD-PBE0": -0.07, "HISS": -0.18, "HSE06, relaxed": -0.5}, "of_which_the_images'_correction_in_r²SCAN_eV": 0.13, "to_add_for_a_free_energy_eV": {"for its H, against 0.05 bar of H₂": {"100 °C": 0.43}}}, {"charge": "0", "searched_without": "any start from the hydroxyl beside trapped electrons, which with one electron may be a form too, and the lowest", "starting_structures": "2, of which 2 gave electrons to the conduction band", "no_form": "r²SCAN found none here, and the hybrids weren't tried."}, {"charge": "−1", "searched_as": "H⁻ on metal", "starting_structures": "45, of which 7 went to another place or bonding and 4 gave electrons to the conduction band", "hydrogen_is": "H on metal", "hydrogen": [{"nearest_O_Å": 2.503, "its_metals": "Zn at 1.66 Å (4 O), In at 1.87 Å (4 O)", "Bader_charge_e": -0.4}], "from_the_chosen_site_Å": 2.41, "film's_change": {"furthest_move": "O by 0.99 Å", "move_over_0.5_Å": "2 O", "bonds_broken": "1 In–O", "bonds_made": "1 In–O and 1 Zn–O"}, "atoms_within_3.5_Å_xyz": "H 0.00 0.00 0.00; Zn -0.81 -0.23 1.43; In -0.47 1.27 -1.28; O -2.20 -1.18 -0.14; O 0.01 1.84 1.71; O 0.68 -0.14 -2.43; Zn -1.36 -2.03 -1.71; O 1.10 2.62 -1.05; O 2.23 -1.42 1.58; O -2.19 2.19 -0.36; O -0.45 -1.61 2.68; Ga 2.22 -1.06 -2.26; O -2.52 0.64 2.14; Ga 0.98 -2.68 2.00", "H's_wavenumbers_cm⁻¹": [1591, 958, 689], "highest_filled_Kohn–Sham_level_with_over_8%_on_H,_where_near_or_over_the_valence_edge_eV": {"r²SCAN": -1.08, "HSE06": -2.04, "DD-PBE0": -3.11, "HISS": -2.81, "HSE06, relaxed": -2.11}, "formation_energy_eV": {"r²SCAN": 1.27, "HSE06": 1.09, "DD-PBE0": 0.62, "HISS": 0.75, "HSE06, relaxed": 1.05}, "of_which_the_images'_correction_in_r²SCAN_eV": 0.13, "to_add_for_a_free_energy_eV": {"for its H, against 0.05 bar of H₂": {"100 °C": 0.32}}}, {"charge": "−1", "searched_as": "a hydroxyl beside two trapped electrons", "starting_structures": "97, of which 34 gave electrons to the conduction band, 19 went to another place or bonding and 1 trapped their charge elsewhere in the film", "hydrogen_is": "a hydroxyl", "hydrogen": [{"nearest_O_Å": 0.982, "next_O_Å": 1.74, "between_those_O_Å": 2.7, "nearest_O's_metals": "Ga at 2.09 Å (5 O), In at 2.32 Å (5 O), In at 2.49 Å (6 O)", "Bader_charge_e": 0.61}], "trapped_electrons": {"of_the_highest_filled_level": "Ga with 3 O has 19% (and gains 0.57 e), In with 4 O has 18% (and gains 0.58 e)", "closest_of_those_metals": "Ga–In at 2.62 Å, against 3.28 in the perfect film"}, "from_the_chosen_site_Å": 3.05, "film's_change": {"furthest_move": "O by 3.90 Å", "move_over_0.5_Å": "1 O", "bonds_broken": "1 In–O and 1 Ga–O", "bonds_made": "2 In–O and 1 Ga–O"}, "atoms_within_3.5_Å_xyz": "H 0.00 0.00 0.00; O -0.21 0.49 -0.82; O 0.46 -1.15 1.21; Ga 0.28 -0.66 -2.50; Ga 1.58 -0.09 2.23; Zn -2.54 0.15 1.09; O 0.95 -2.16 -1.64; In 2.26 -1.82 -0.10; O -1.82 2.01 1.18; In 1.10 2.21 -1.67; Ga -0.75 -2.58 1.33; O 2.92 -0.05 0.87; O 1.81 0.42 -2.51; In -2.28 1.52 -1.74; O -2.26 -1.54 1.85; O 0.95 1.57 2.75; O -1.42 -0.04 -3.01; O -3.33 -0.18 -0.80", "H's_wavenumbers_cm⁻¹": [3349, 928, 871], "trapped_electrons'_Kohn–Sham_level_eV": {"r²SCAN": -0.78, "HSE06": -1.5, "DD-PBE0": -2.51, "HISS": -2.12, "HSE06, relaxed": -1.52}, "formation_energy_eV": {"r²SCAN": 0.44, "HSE06": 0.31, "DD-PBE0": -0.12, "HISS": 0.15, "HSE06, relaxed": 0.28}, "of_which_the_images'_correction_in_r²SCAN_eV": 0.11, "relaxed_at_+1,_in_r²SCAN_at_the_lower_cutoff": {"over_the_form_given_at_+1_eV": 1.53, "film's_furthest_atom_from_its_first_place_Å": 3.94}}], "level_(+1/−1)_from_the_conduction_edge_eV": {"r²SCAN": 0.58, "HSE06": 0.42, "DD-PBE0": -0.03, "HISS": 0.17, "HSE06, relaxed": 0.39}, "that_level_with_each_form_at_−1_eV": {"searched as H⁻ on metal": {"r²SCAN": 1.0, "HSE06": 0.81, "DD-PBE0": 0.34, "HISS": 0.46, "HSE06, relaxed": 0.78}, "searched as a hydroxyl beside two trapped electrons": {"r²SCAN": 0.58, "HSE06": 0.42, "DD-PBE0": -0.03, "HISS": 0.17, "HSE06, relaxed": 0.39}}, "stable_charge_at_the_conduction_edge,_before_any_hop": {"r²SCAN": "+1", "HSE06": "+1", "DD-PBE0": "−1", "HISS": "+1", "HSE06, relaxed": "+1"}, "those_methods_agree_on_it": false, "notes": ["At charge +1, it settled outside the places or the bonding that were searched, and the values are for where it went.", "In the second form at −1, the film doesn't go back once the defect is undone, but in r²SCAN stays 1.98 eV over where it began."], "note_on_the_runs": "A run of rough relaxations has up to four, with the time of all and the steps of the longest.", "run_times": ["rough r²SCAN relaxations of a search, in our DFT code, 33 runs (168 to 169 atoms): 55 to 765 s each on 8 vCPUs (AMD EPYC, Intel Xeon).", "relaxations with a learned potential, and not DFT, 2 runs (169 atoms): 4 to 5 s each on one shared H100.", "r²SCAN relaxation and single point, in our DFT code, 5 runs (168 to 169 atoms): 184 to 446 s each on 8 vCPUs (AMD EPYC, Intel Xeon).", "single points in HSE06, DD-PBE0, HISS, with the search for lower states, in our DFT code, 3 runs (168 to 169 atoms): 51 to 56 s each on one H200.", "HSE06 relaxation and single point, in our DFT code, 3 runs (168 to 169 atoms): 20 to 28 s each on one H200.", "r²SCAN force constants by finite differences, in our DFT code, 3 runs (169 atoms): 318 to 1,416 s each on 8 vCPUs (AMD EPYC, Intel Xeon).", "the molecule H₂ in each method, in our DFT code (2 atoms): 53 s on one H200.", "rough r²SCAN relaxations of a search, in our DFT code, 27 runs (168 to 169 atoms): 166 to 3,352 s each on 4 vCPUs (AMD EPYC, Intel Xeon).", "single points in HSE06, DD-PBE0, HISS, with the search for lower states, in our DFT code (169 atoms): 53 s on one H100.", "HSE06 relaxation and single point, in our DFT code (169 atoms): 28 s on one H100.", "single points in r²SCAN, HSE06, DD-PBE0, HISS, with the search for lower states, in our DFT code (168 atoms): 166 s on one H200.", "single points in HSE06, with the search for lower states, in our DFT code (168 atoms): 36 s on one H200."]}